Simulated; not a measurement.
{"formula": "YAuSb2", "space_group": "P4/nmm", "property": "electric field gradients and quadrupole couplings", "method": {"name": "r²SCAN", "program": "dft", "known_error": "These runs use's own PAW data, which differ from the ground state's."}, "notes": ["The gradients are for atoms at rest. Vzz is the tensor's principal value of largest size. A coupling is the size of eQVzz/h, for the isotope's tabulated quadrupole moment Q (Stone, IAEA, INDC(NDS)-0833, 2021). A site's number counts its element's sites in the structure's order.", "Spin–orbit coupling is left out, which can move the gradients at and beside Au and Sb. In our tests it moved some heavy elements' by next to nothing, and Bi's in Bi₂Se₃ by over half."], "caution": "Some of these results are doubtful; see the notes after them.", "structure": {"origin_choice": 2, "cell": {"a": 4.354, "c": 10.23}, "sites": [["Y", "2c", 0.25, 0.25, 0.2563], ["Au", "2a", 0.75, 0.25, 0], ["Sb", "2b", 0.75, 0.25, 0.5], ["Sb", "2c", 0.25, 0.25, 0.8176]], "relaxed_in": "r²SCAN", "starting_structure": "a calculated one from the Alexandria database"}, "values": {"sites": {"Y": {"Vzz_1e21_V_per_m2": 0.33, "asymmetry": 0.0}, "Au": {"Vzz_1e21_V_per_m2": -0.66, "asymmetry": 0.0, "Vzz_axis": "along c", "isotope": "197Au", "quadrupole_coupling_size_MHz": 8.7, "highest_NQR_line_MHz": 4.35}, "Sb1": {"Vzz_1e21_V_per_m2": -34.2, "asymmetry": 0.0, "isotope": "121Sb", "quadrupole_coupling_size_MHz": 448, "highest_NQR_line_MHz": 135}, "Sb2": {"Vzz_1e21_V_per_m2": 17.4, "asymmetry": 0.0, "isotope": "121Sb", "quadrupole_coupling_size_MHz": 228, "highest_NQR_line_MHz": 68.5}}}, "ground_state": {"method": "r²SCAN", "program": "dft", "energy_above_hull_meV_per_atom": 65, "magnetic_order": "none"}, "notes_on_the_results": {"notes": ["By Löwdin's projections in the DFT code, Au's d orbitals hold 9.71 electrons, and dxy + dx²−y² − (dxz + dyz)/2 − dz² is +0.04, with z along the axis of Vzz. These counts move charge from anions to cations, so they compare only between sites with like neighbours, and to about 0.03 electron. A positive imbalance makes Vzz more positive, but uneven p orbitals, which aren't counted, often outweigh it.", "The gradient at Au is less sure than the known error says. Those of linear gold(I) were 11 to 38% too small, and those of square-planar gold(III) up to 1.9 mm/s off, most of all where the measured one is near zero.", "At Y, Sb1 and Sb2, a coarser mesh of k-points may change the gradient by up to a quarter, or by 0.04 × 10²¹ V/m² where it is small."]}, "run_times": {"this_property": ["r²SCAN single point with electric field gradients (8 atoms, 2,028 k-points): 2.7 min on 4 vCPUs (Intel Xeon).", "r²SCAN single point with electric field gradients on a coarser k-mesh as a check (8 atoms, 968 k-points): 61 s on 4 vCPUs (Intel Xeon).", "r²SCAN single point (8 atoms, 432 k-points): 23 s on 4 vCPUs (Intel Xeon).", "Together these used 16 vCPU-minutes."]}}